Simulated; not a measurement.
{"material": "amorphous Ga₀.₉Ta₀.₁O₁.₆ on Ge", "family": "amorphous insulators on silicon, germanium and other cubic channels", "design": {"channel": "Ge", "host": "Ga", "guest": "Ta", "share": 0.1, "nitrogen": 0}, "what": "one periodic stack of amorphous Ga₀.₉Ta₀.₁O₁.₆ and Ge(001), with two interfaces", "formula": "Ga50Ta6Ge88O106", "method": "A stack is periodic, with two abrupt interfaces on Ge(001), and has no native oxide, interlayer, hydrogen or fixed charge. The insulator has just enough extra anions to take the electrons of the faces' cut bonds. The insulator was melted and quenched between the faces by the learned potential PET-MAD, with every mass set to 25 u, under restraints that keep the channel whole, its back bonds free of anions, the anions apart and the film unpolarised. Then r²SCAN relaxed it for up to about eight steps at one k-point, with the channel's inner planes held, and lined up the two sides by the potentials at their atoms. The insulator's edges are medians over 6 cells of the glass alone, which PET-MAD quenched and r²SCAN relaxed. They are from PBE0 with 1/ε∞ of exact exchange, in one snapshot of PET-MAD's zero-point and 300 K vibrations. The channel's edges are HSE06's at r²SCAN's lattice, with the valence edge raised as spin–orbit coupling raises r²SCAN's. The code is our DFT code, but for the channel's lattice and spin–orbit shift and the glass's ε∞, which are VASP's.", "check_against_measurements": {"summary": "This method failed its check, against internal photoemission from one group on 12 channels and photoemission from seven groups on silicon. Between channels, a change in the insulator's conduction edge over the channel's valence edge was 0.68 eV off (root mean square), where 0.5 was allowed and predicting no change gives 0.70. A change of insulator was 0.69 eV off for electrons, against 0.64, and 0.87 for holes, against 0.92. Without silica, both were about twice as far off as predicting no change. Against internal photoemission, the conduction edges of insulators other than silica lay 0.5 eV too low on silicon, on average, and 0.5 eV too high on germanium. Barriers for holes were 0.7 eV too high on average, and Al₂O₃'s and HfO₂'s on silicon 0.9 to 2.3 eV too high. Nine of the alloy channels weren't compared, SiGe among them. The channel's gap, which the barrier for electrons subtracts, is unchecked, as are the density, the permittivity and the bonds.", "properties": {}}, "caveats": ["The potential feels no long-range field, and it sets where the ions near the interface end up, and so the interface's dipole. Melting eight pairs again in r²SCAN moved their mean barriers by up to 0.7 eV, and the standard errors leave that out.", "A stack has a gap if r²SCAN gives it over 0.3 eV at its one k-point. The others are averaged in, and the mean is unsound if they are the majority.", "By our own rule, a cell is partly crystallised if its cations' strongest Bragg peak is over half a perfect crystal's. Glassy ones have 0.15 to 0.4 of it, and some lie between.", "The hybrid's gaps of these glasses can miss those of real films by about 2 eV either way. Silica's is 9.9 eV against a measured 8.9 (Afanas'ev and Stesmans, 2000)."], "this_stack": {"electron_barrier_ev": 0.49, "hole_barrier_ev": 3.889, "r2scan_gap_at_one_k_point_ev": 0.841}, "mean_of_all_stacks": {"electron_barrier_ev": 0.684, "hole_barrier_ev": 3.696, "percent_with_a_gap": 100.0}, "partly_crystallised": false, "strongest_bragg_peak_of_the_cations": 0.254, "mean_atom_of_the_channel_faces": {"bonds_to_insulator_anions": 2.0, "bonds_to_insulator_cations": 0.062, "bonds_along_the_face": 0.0, "share_with_under_four_bonds": 0.0}, "largest_force_left_ev_angstrom": 0.21, "quench_ps": 14.4, "structure_from_learned_potential": {"lattice_angstrom": [[11.361, 0.0, 0.0], [0.0, 11.361, 0.0], [0.0, 0.0, 33.505]], "sites_fractional": [["Ge", 0.976, 0.9555, 0.4206], ["Ge", 0.2514, 0.2664, 0.4289], ["Ge", 0.0158, 0.5387, 0.4265], ["Ge", 0.2378, 0.7317, 0.4182], ["Ge", 0.5299, 0.0231, 0.4219], ["Ge", 0.7416, 0.2314, 0.4274], ["Ge", 0.4831, 0.4599, 0.4326], ["Ge", 0.7624, 0.7638, 0.4152], ["Ge", 0.1228, 0.3846, 0.3856], ["Ge", 0.371, 0.1284, 0.3855], ["Ge", 0.1248, 0.8679, 0.3767], ["Ge", 0.3889, 0.6126, 0.3853], ["Ge", 0.626, 0.3702, 0.3849], ["Ge", 0.8805, 0.1225, 0.3843], ["Ge", 0.6285, 0.8841, 0.3773], ["Ge", 0.8789, 0.6251, 0.3781], ["Ge", 0.0033, 0.2533, 0.3422], ["Ge", 0.2523, 0.0035, 0.3403], ["Ge", 0.9991, 0.7473, 0.336], ["Ge", 0.252, 0.501, 0.341], ["Ge", 0.4983, 0.2494, 0.3409], ["Ge", 0.7562, 0.0068, 0.338], ["Ge", 0.5003, 0.7493, 0.3406], ["Ge", 0.7475, 0.4969, 0.3407], ["Ge", 0.125, 0.125, 0.2967], ["Ge", 0.375, 0.375, 0.2967], ["Ge", 0.125, 0.625, 0.2967], ["Ge", 0.375, 0.875, 0.2967], ["Ge", 0.625, 0.125, 0.2967], ["Ge", 0.875, 0.375, 0.2967], ["Ge", 0.625, 0.625, 0.2967], ["Ge", 0.875, 0.875, 0.2967], ["Ge", 0.0, 0.0, 0.2543], ["Ge", 0.25, 0.25, 0.2543], ["Ge", 0.0, 0.5, 0.2543], ["Ge", 0.25, 0.75, 0.2543], ["Ge", 0.5, 0.0, 0.2543], ["Ge", 0.75, 0.25, 0.2543], ["Ge", 0.5, 0.5, 0.2543], ["Ge", 0.75, 0.75, 0.2543], ["Ge", 0.125, 0.375, 0.2119], ["Ge", 0.375, 0.125, 0.2119], ["Ge", 0.125, 0.875, 0.2119], ["Ge", 0.375, 0.625, 0.2119], ["Ge", 0.625, 0.375, 0.2119], ["Ge", 0.875, 0.125, 0.2119], ["Ge", 0.625, 0.875, 0.2119], ["Ge", 0.875, 0.625, 0.2119], ["Ge", 0.0, 0.25, 0.1695], ["Ge", 0.25, 0.0, 0.1695], ["Ge", 0.0, 0.75, 0.1695], ["Ge", 0.25, 0.5, 0.1695], ["Ge", 0.5, 0.25, 0.1695], ["Ge", 0.75, 0.0, 0.1695], ["Ge", 0.5, 0.75, 0.1695], ["Ge", 0.75, 0.5, 0.1695], ["Ge", 0.125, 0.125, 0.1272], ["Ge", 0.375, 0.375, 0.1272], ["Ge", 0.125, 0.625, 0.1272], ["Ge", 0.375, 0.875, 0.1272], ["Ge", 0.625, 0.125, 0.1272], ["Ge", 0.875, 0.375, 0.1272], ["Ge", 0.625, 0.625, 0.1272], ["Ge", 0.875, 0.875, 0.1272], ["Ge", 0.9962, 0.0039, 0.0822], ["Ge", 0.2559, 0.2491, 0.0854], ["Ge", 0.0021, 0.4964, 0.0835], ["Ge", 0.2558, 0.7493, 0.0839], ["Ge", 0.5084, 0.9919, 0.084], ["Ge", 0.7601, 0.2474, 0.083], ["Ge", 0.5007, 0.5001, 0.0838], ["Ge", 0.7549, 0.7528, 0.0828], ["Ge", 0.1385, 0.3761, 0.0423], ["Ge", 0.385, 0.1229, 0.0462], ["Ge", 0.133, 0.8817, 0.0444], ["Ge", 0.3914, 0.6362, 0.0394], ["Ge", 0.6348, 0.3775, 0.0445], ["Ge", 0.8884, 0.1369, 0.0338], ["Ge", 0.6457, 0.8874, 0.0372], ["Ge", 0.8826, 0.6272, 0.0415], ["Ge", 0.0547, 0.2377, 0.9931], ["Ge", 0.2485, 0.0178, 0.0033], ["Ge", 0.0345, 0.7361, 0.0035], ["Ge", 0.2445, 0.5231, 0.0009], ["Ge", 0.5259, 0.2327, 0.0061], ["Ge", 0.7418, 0.0425, 0.9869], ["Ge", 0.5408, 0.7429, 0.9957], ["Ge", 0.7358, 0.5194, 0.0012], ["O", 0.8926, 0.7138, 0.6915], ["Ta", 0.4106, 0.1189, 0.6397], ["O", 0.9428, 0.8801, 0.5669], ["O", 0.2475, 0.9113, 0.75], ["Ga", 0.0167, 0.6717, 0.8182], ["Ga", 0.7429, 0.7168, 0.6691], ["O", 0.4193, 0.7, 0.8879], ["O", 0.9626, 0.8717, 0.7487], ["Ga", 0.7335, 0.0276, 0.7478], ["O", 0.6705, 0.6848, 0.4458], ["O", 0.1958, 0.0068, 0.523], ["O", 0.991, 0.7901, 0.957], ["O", 0.7124, 0.8819, 0.7675], ["O", 0.8046, 0.4332, 0.869], ["Ta", 0.3745, 0.5813, 0.6346], ["O", 0.3504, 0.734, 0.6631], ["O", 0.8562, 0.0743, 0.7825], ["Ta", 0.5842, 0.4945, 0.6873], ["O", 0.4743, 0.8645, 0.7224], ["O", 0.3104, 0.0955, 0.5963], ["O", 0.3344, 0.9488, 0.9689], ["O", 0.0579, 0.9777, 0.4661], ["Ga", 0.5104, 0.8209, 0.6701], ["Ga", 0.1384, 0.4104, 0.9189], ["Ga", 0.3862, 0.3209, 0.7111], ["O", 0.6506, 0.3141, 0.8231], ["Ga", 0.814, 0.7395, 0.5651], ["O", 0.8023, 0.2796, 0.4724], ["Ga", 0.8552, 0.5135, 0.9153], ["O", 0.9218, 0.2738, 0.707], ["O", 0.5431, 0.1688, 0.6106], ["Ga", 0.5042, 0.7852, 0.5682], ["O", 0.6162, 0.8419, 0.8532], ["Ta", 0.6196, 0.4482, 0.8572], ["Ta", 0.5398, 0.9967, 0.8461], ["O", 0.5193, 0.8056, 0.9495], ["Ga", 0.4262, 0.8402, 0.4912], ["O", 0.9538, 0.6531, 0.5563], ["O", 0.6784, 0.8706, 0.6691], ["O", 0.8466, 0.6739, 0.9003], ["O", 0.9074, 0.1459, 0.8615], ["O", 0.0884, 0.1858, 0.788], ["O", 0.2646, 0.8045, 0.8296], ["Ga", 0.3809, 0.004, 0.7246], ["O", 0.4831, 0.96, 0.7954], ["Ga", 0.2584, 0.7647, 0.7773], ["O", 0.9376, 0.5107, 0.4696], ["O", 0.9503, 0.9712, 0.6438], ["O", 0.1033, 0.7013, 0.7723], ["O", 0.6764, 0.0874, 0.8474], ["O", 0.0196, 0.5311, 0.9142], ["O", 0.7899, 0.0119, 0.9383], ["O", 0.0433, 0.3083, 0.9468], ["Ga", 0.9339, 0.3251, 0.5937], ["O", 0.2221, 0.3593, 0.7301], ["O", 0.287, 0.307, 0.899], ["Ga", 0.3895, 0.8674, 0.9257], ["O", 0.1386, 0.6297, 0.9861], ["O", 0.3066, 0.6036, 0.7656], ["O", 0.2368, 0.8272, 0.9055], ["Ga", 0.0774, 0.5516, 0.6447], ["O", 0.6309, 0.1294, 0.4405], ["O", 0.5479, 0.4903, 0.478], ["O", 0.5057, 0.4778, 0.635], ["O", 0.7392, 0.2647, 0.6534], ["O", 0.6626, 0.6165, 0.8563], ["O", 0.1565, 0.7517, 0.5273], ["Ga", 0.8638, 0.2603, 0.5206], ["Ga", 0.0205, 0.721, 0.7249], ["O", 0.5031, 0.8963, 0.6192], ["O", 0.1047, 0.8352, 0.6887], ["Ga", 0.5584, 0.8349, 0.7689], ["O", 0.0762, 0.7373, 0.8654], ["O", 0.032, 0.5083, 0.8137], ["O", 0.0547, 0.9366, 0.8194], ["O", 0.2651, 0.3176, 0.8162], ["Ga", 0.237, 0.8525, 0.6541], ["Ga", 0.8476, 0.376, 0.6739], ["O", 0.6328, 0.1615, 0.7558], ["O", 0.5151, 0.7229, 0.513], ["O", 0.3766, 0.5005, 0.6939], ["Ga", 0.697, 0.196, 0.6051], ["O", 0.8676, 0.7257, 0.8108], ["Ga", 0.9272, 0.1141, 0.6738], ["Ga", 0.096, 0.9504, 0.7315], ["Ga", 0.0933, 0.1126, 0.5002], ["Ta", 0.1501, 0.924, 0.8644], ["O", 0.3643, 0.3639, 0.4464], ["O", 0.064, 0.3336, 0.8619], ["O", 0.839, 0.9031, 0.8546], ["O", 0.2697, 0.4744, 0.9496], ["O", 0.7895, 0.4496, 0.9582], ["O", 0.868, 0.8573, 0.4402], ["O", 0.039, 0.0933, 0.7161], ["Ga", 0.2795, 0.9663, 0.5682], ["O", 0.9589, 0.1785, 0.6187], ["O", 0.4306, 0.3124, 0.976], ["O", 0.6236, 0.1433, 0.9772], ["Ga", 0.5233, 0.7044, 0.8486], ["Ga", 0.2661, 0.6922, 0.8724], ["O", 0.9645, 0.1359, 0.5329], ["O", 0.9561, 0.3891, 0.5422], ["O", 0.424, 0.6613, 0.5899], ["Ga", 0.8978, 0.8977, 0.8002], ["Ga", 0.7712, 0.7517, 0.858], ["O", 0.2291, 0.5352, 0.8712], ["O", 0.5584, 0.3301, 0.6986], ["O", 0.1251, 0.6453, 0.4409], ["Ga", 0.3988, 0.3814, 0.93], ["O", 0.7564, 0.0438, 0.5973], ["O", 0.35, 0.2515, 0.6627], ["Ga", 0.6718, 0.9156, 0.6155], ["O", 0.4555, 0.1656, 0.8324], ["Ga", 0.5288, 0.2477, 0.789], ["O", 0.1917, 0.8709, 0.6016], ["Ga", 0.2304, 0.2422, 0.7681], ["Ga", 0.2361, 0.521, 0.7235], ["Ga", 0.3202, 0.2126, 0.8567], ["O", 0.7554, 0.6106, 0.5283], ["O", 0.3153, 0.988, 0.6718], ["O", 0.5857, 0.6683, 0.669], ["O", 0.4895, 0.4951, 0.8281], ["O", 0.7828, 0.2822, 0.5696], ["Ga", 0.0056, 0.6989, 0.9139], ["O", 0.2847, 0.8219, 0.4608], ["Ga", 0.9087, 0.5393, 0.5217], ["Ga", 0.1732, 0.4382, 0.8342], ["O", 0.432, 0.9817, 0.8875], ["Ga", 0.6288, 0.622, 0.4937], ["O", 0.2016, 0.0946, 0.8571], ["O", 0.5782, 0.5523, 0.7392], ["O", 0.1005, 0.5802, 0.7001], ["Ga", 0.7834, 0.1826, 0.8231], ["O", 0.632, 0.6209, 0.9817], ["O", 0.4002, 0.8904, 0.5433], ["O", 0.349, 0.1557, 0.7447], ["Ga", 0.4597, 0.5386, 0.7754], ["O", 0.2254, 0.5179, 0.6249], ["O", 0.5152, 0.081, 0.6874], ["O", 0.4929, 0.9614, 0.4668], ["O", 0.821, 0.7482, 0.6214], ["O", 0.0609, 0.702, 0.625], ["Ga", 0.9231, 0.0291, 0.59], ["O", 0.1496, 0.119, 0.9801], ["O", 0.7759, 0.0831, 0.6987], ["O", 0.4419, 0.3647, 0.7643], ["Ga", 0.0592, 0.1728, 0.8436], ["Ga", 0.8788, 0.0099, 0.8939], ["O", 0.8779, 0.2965, 0.7969], ["O", 0.6675, 0.8189, 0.5696], ["Ga", 0.9578, 0.8101, 0.6492], ["O", 0.5384, 0.4093, 0.9026], ["O", 0.4936, 0.7078, 0.7944], ["Ga", 0.0715, 0.7681, 0.5722], ["Ga", 0.1563, 0.8702, 0.4941], ["O", 0.037, 0.9699, 0.9001], ["O", 0.9602, 0.4323, 0.6356], ["Ga", 0.9278, 0.3988, 0.8354], ["Ga", 0.9551, 0.1951, 0.7551], ["O", 0.1605, 0.2235, 0.469], ["Ga", 0.6405, 0.1861, 0.6959], ["O", 0.75, 0.5021, 0.6803]]}, "structure_after_r2scan": {"lattice_angstrom": [[11.361, 0.0, 0.0], [0.0, 11.361, 0.0], [0.0, 0.0, 33.505]], "sites_fractional": [["Ge", 0.9759, 0.9642, 0.4154], ["Ge", 0.2523, 0.2679, 0.4273], ["Ge", 0.0077, 0.533, 0.4271], ["Ge", 0.2248, 0.7288, 0.4171], ["Ge", 0.5214, 0.0187, 0.4224], ["Ge", 0.728, 0.2286, 0.4257], ["Ge", 0.4774, 0.4598, 0.426], ["Ge", 0.7601, 0.7708, 0.4169], ["Ge", 0.1189, 0.3832, 0.3858], ["Ge", 0.3674, 0.1254, 0.3856], ["Ge", 0.1212, 0.8668, 0.3746], ["Ge", 0.3806, 0.6165, 0.3846], ["Ge", 0.6194, 0.365, 0.3819], ["Ge", 0.8742, 0.1281, 0.3832], ["Ge", 0.6233, 0.8829, 0.3778], ["Ge", 0.8689, 0.6224, 0.3806], ["Ge", 0.0015, 0.2535, 0.3409], ["Ge", 0.2513, 0.0015, 0.3391], ["Ge", 0.9925, 0.7416, 0.3362], ["Ge", 0.2484, 0.4995, 0.3404], ["Ge", 0.4938, 0.2434, 0.3393], ["Ge", 0.7528, 0.0046, 0.3378], ["Ge", 0.4982, 0.7484, 0.3397], ["Ge", 0.7448, 0.4944, 0.3397], ["Ge", 0.125, 0.125, 0.2967], ["Ge", 0.375, 0.375, 0.2967], ["Ge", 0.125, 0.625, 0.2967], ["Ge", 0.375, 0.875, 0.2967], ["Ge", 0.625, 0.125, 0.2967], ["Ge", 0.875, 0.375, 0.2967], ["Ge", 0.625, 0.625, 0.2967], ["Ge", 0.875, 0.875, 0.2967], ["Ge", 0.0, 0.0, 0.2543], ["Ge", 0.25, 0.25, 0.2543], ["Ge", 0.0, 0.5, 0.2543], ["Ge", 0.25, 0.75, 0.2543], ["Ge", 0.5, 0.0, 0.2543], ["Ge", 0.75, 0.25, 0.2543], ["Ge", 0.5, 0.5, 0.2543], ["Ge", 0.75, 0.75, 0.2543], ["Ge", 0.125, 0.375, 0.2119], ["Ge", 0.375, 0.125, 0.2119], ["Ge", 0.125, 0.875, 0.2119], ["Ge", 0.375, 0.625, 0.2119], ["Ge", 0.625, 0.375, 0.2119], ["Ge", 0.875, 0.125, 0.2119], ["Ge", 0.625, 0.875, 0.2119], ["Ge", 0.875, 0.625, 0.2119], ["Ge", 0.0, 0.25, 0.1695], ["Ge", 0.25, 0.0, 0.1695], ["Ge", 0.0, 0.75, 0.1695], ["Ge", 0.25, 0.5, 0.1695], ["Ge", 0.5, 0.25, 0.1695], ["Ge", 0.75, 0.0, 0.1695], ["Ge", 0.5, 0.75, 0.1695], ["Ge", 0.75, 0.5, 0.1695], ["Ge", 0.125, 0.125, 0.1272], ["Ge", 0.375, 0.375, 0.1272], ["Ge", 0.125, 0.625, 0.1272], ["Ge", 0.375, 0.875, 0.1272], ["Ge", 0.625, 0.125, 0.1272], ["Ge", 0.875, 0.375, 0.1272], ["Ge", 0.625, 0.625, 0.1272], ["Ge", 0.875, 0.875, 0.1272], ["Ge", 0.9946, 0.003, 0.0816], ["Ge", 0.2565, 0.2468, 0.0875], ["Ge", 0.9982, 0.499, 0.0854], ["Ge", 0.2502, 0.7538, 0.0851], ["Ge", 0.5051, 0.9929, 0.0846], ["Ge", 0.7546, 0.25, 0.0836], ["Ge", 0.4979, 0.5006, 0.0856], ["Ge", 0.7516, 0.753, 0.0827], ["Ge", 0.1367, 0.3768, 0.0478], ["Ge", 0.377, 0.1197, 0.0463], ["Ge", 0.128, 0.8766, 0.0415], ["Ge", 0.3854, 0.6382, 0.0433], ["Ge", 0.6212, 0.3737, 0.045], ["Ge", 0.8792, 0.1384, 0.0347], ["Ge", 0.6359, 0.8845, 0.037], ["Ge", 0.8711, 0.6182, 0.0413], ["Ge", 0.0395, 0.2546, 0.9994], ["Ge", 0.2314, 0.0295, 0.0026], ["Ge", 0.0223, 0.724, 0.004], ["Ge", 0.2462, 0.518, 0.0073], ["Ge", 0.5154, 0.2284, 0.0059], ["Ge", 0.7319, 0.0358, 0.9897], ["Ge", 0.5207, 0.7421, 0.998], ["Ge", 0.7145, 0.5173, 0.002], ["O", 0.8483, 0.6846, 0.6942], ["Ta", 0.3723, 0.0806, 0.6416], ["O", 0.8949, 0.8568, 0.5706], ["O", 0.206, 0.8876, 0.7529], ["Ga", 0.9839, 0.6453, 0.8214], ["Ga", 0.697, 0.6665, 0.6673], ["O", 0.3885, 0.6426, 0.8851], ["O", 0.9247, 0.8499, 0.7497], ["Ga", 0.6948, 0.0074, 0.748], ["O", 0.6874, 0.7324, 0.46], ["O", 0.1801, 0.0009, 0.5216], ["O", 0.9707, 0.7893, 0.9603], ["O", 0.6709, 0.8626, 0.7678], ["O", 0.774, 0.4223, 0.8696], ["Ta", 0.3317, 0.5576, 0.6316], ["O", 0.3038, 0.7115, 0.6596], ["O", 0.819, 0.0554, 0.7817], ["Ta", 0.5262, 0.4644, 0.6838], ["O", 0.4262, 0.8297, 0.7224], ["O", 0.2784, 0.0675, 0.597], ["O", 0.3033, 0.9984, 0.9586], ["O", 0.0547, 0.9865, 0.4615], ["Ga", 0.4624, 0.7893, 0.6705], ["Ga", 0.1016, 0.4796, 0.94], ["Ga", 0.3437, 0.2714, 0.7134], ["O", 0.6218, 0.2883, 0.8237], ["Ga", 0.7778, 0.7126, 0.5674], ["O", 0.779, 0.2863, 0.4711], ["Ga", 0.8072, 0.5148, 0.9153], ["O", 0.8736, 0.254, 0.708], ["O", 0.5092, 0.1432, 0.6174], ["Ga", 0.4702, 0.7443, 0.5612], ["O", 0.5757, 0.8191, 0.8506], ["Ta", 0.591, 0.4284, 0.8557], ["Ta", 0.5022, 0.9756, 0.8417], ["O", 0.4597, 0.7857, 0.9528], ["Ga", 0.4068, 0.8381, 0.4895], ["O", 0.9271, 0.6366, 0.5574], ["O", 0.6361, 0.8234, 0.669], ["O", 0.7931, 0.6777, 0.9024], ["O", 0.8699, 0.1212, 0.8608], ["O", 0.0507, 0.1647, 0.7884], ["O", 0.2254, 0.7723, 0.8311], ["Ga", 0.3389, 0.9768, 0.7274], ["O", 0.4412, 0.9374, 0.7913], ["Ga", 0.2176, 0.7377, 0.7777], ["O", 0.9346, 0.5001, 0.4714], ["O", 0.9015, 0.939, 0.6491], ["O", 0.0623, 0.6754, 0.7736], ["O", 0.6401, 0.0611, 0.8447], ["O", 0.9641, 0.5504, 0.9228], ["O", 0.7687, 0.9916, 0.9409], ["O", 0.0308, 0.3435, 0.9567], ["Ga", 0.8957, 0.2972, 0.5941], ["O", 0.1884, 0.3374, 0.7302], ["O", 0.2682, 0.2984, 0.895], ["Ga", 0.3513, 0.8769, 0.9292], ["O", 0.1207, 0.6032, 0.9851], ["O", 0.2699, 0.5819, 0.7637], ["O", 0.2124, 0.8105, 0.9069], ["Ga", 0.0361, 0.5309, 0.6441], ["O", 0.626, 0.1206, 0.4411], ["O", 0.5619, 0.4891, 0.468], ["O", 0.4531, 0.4423, 0.6308], ["O", 0.6996, 0.2458, 0.6527], ["O", 0.6305, 0.5967, 0.8525], ["O", 0.1191, 0.7581, 0.5266], ["Ga", 0.8432, 0.2491, 0.5176], ["Ga", 0.9792, 0.6972, 0.7262], ["O", 0.4546, 0.8979, 0.6274], ["O", 0.0646, 0.8105, 0.691], ["Ga", 0.5196, 0.8095, 0.7666], ["O", 0.0347, 0.7279, 0.8672], ["O", 0.0107, 0.4866, 0.8252], ["O", 0.0223, 0.9231, 0.8193], ["O", 0.2279, 0.2989, 0.82], ["Ga", 0.1894, 0.829, 0.654], ["Ga", 0.8028, 0.3586, 0.6738], ["O", 0.5996, 0.1446, 0.7556], ["O", 0.486, 0.7044, 0.5071], ["O", 0.3378, 0.4879, 0.6906], ["Ga", 0.6588, 0.1725, 0.6044], ["O", 0.8367, 0.7055, 0.8119], ["Ga", 0.8838, 0.0915, 0.6759], ["Ga", 0.0573, 0.9292, 0.7317], ["Ga", 0.0894, 0.1164, 0.4972], ["Ta", 0.1181, 0.9017, 0.8637], ["O", 0.3633, 0.3671, 0.4447], ["O", 0.0208, 0.2954, 0.8653], ["O", 0.8026, 0.8863, 0.8538], ["O", 0.2668, 0.4693, 0.9562], ["O", 0.748, 0.4421, 0.9576], ["O", 0.8735, 0.8643, 0.4357], ["O", 0.9956, 0.0719, 0.7171], ["Ga", 0.2473, 0.9411, 0.567], ["O", 0.9169, 0.1478, 0.6205], ["O", 0.4178, 0.2954, 0.9737], ["O", 0.6143, 0.1354, 0.9793], ["Ga", 0.4868, 0.6783, 0.8468], ["Ga", 0.2359, 0.6709, 0.8773], ["O", 0.9567, 0.1398, 0.5264], ["O", 0.9176, 0.3773, 0.5454], ["O", 0.3817, 0.6354, 0.586], ["Ga", 0.867, 0.8777, 0.8008], ["Ga", 0.7299, 0.737, 0.8553], ["O", 0.1707, 0.5228, 0.8872], ["O", 0.5122, 0.301, 0.6969], ["O", 0.1141, 0.643, 0.4406], ["Ga", 0.3727, 0.3667, 0.9294], ["O", 0.7101, 0.0155, 0.6009], ["O", 0.3065, 0.2142, 0.6642], ["Ga", 0.6177, 0.8924, 0.6186], ["O", 0.4228, 0.1416, 0.83], ["Ga", 0.4989, 0.23, 0.7892], ["O", 0.1503, 0.856, 0.6012], ["Ga", 0.1908, 0.2304, 0.7717], ["Ga", 0.2001, 0.4977, 0.7218], ["Ga", 0.2924, 0.1874, 0.8574], ["O", 0.7282, 0.5922, 0.5298], ["O", 0.2664, 0.9621, 0.675], ["O", 0.5262, 0.6343, 0.6628], ["O", 0.4612, 0.4657, 0.8248], ["O", 0.7538, 0.2447, 0.568], ["Ga", 0.95, 0.7132, 0.9145], ["O", 0.2659, 0.8178, 0.4609], ["Ga", 0.8852, 0.5255, 0.5216], ["Ga", 0.1468, 0.3963, 0.8549], ["O", 0.3971, 0.9602, 0.8836], ["Ga", 0.6184, 0.6213, 0.4897], ["O", 0.1701, 0.0715, 0.8576], ["O", 0.5336, 0.5257, 0.7356], ["O", 0.062, 0.5558, 0.6998], ["Ga", 0.7488, 0.1615, 0.8226], ["O", 0.6188, 0.628, 0.983], ["O", 0.3748, 0.8677, 0.5437], ["O", 0.2993, 0.1316, 0.7466], ["Ga", 0.4217, 0.5157, 0.7739], ["O", 0.1818, 0.4962, 0.623], ["O", 0.4696, 0.0539, 0.6938], ["O", 0.4793, 0.9594, 0.468], ["O", 0.7859, 0.6965, 0.6224], ["O", 0.0255, 0.6852, 0.6265], ["Ga", 0.8742, 0.996, 0.5974], ["O", 0.1253, 0.1315, 0.9851], ["O", 0.7305, 0.0566, 0.6972], ["O", 0.4038, 0.3371, 0.7637], ["Ga", 0.024, 0.1445, 0.8435], ["Ga", 0.8437, 0.9904, 0.8939], ["O", 0.8448, 0.2796, 0.7978], ["O", 0.6228, 0.7869, 0.5751], ["Ga", 0.909, 0.7771, 0.6514], ["O", 0.5131, 0.396, 0.9016], ["O", 0.4582, 0.6823, 0.7928], ["Ga", 0.0346, 0.7558, 0.572], ["Ga", 0.1335, 0.8698, 0.491], ["O", 0.0027, 0.9458, 0.8991], ["O", 0.9198, 0.4072, 0.6362], ["Ga", 0.8997, 0.3745, 0.8381], ["Ga", 0.9174, 0.1787, 0.7558], ["O", 0.1705, 0.2249, 0.4695], ["Ga", 0.5972, 0.1599, 0.6947], ["O", 0.6986, 0.4852, 0.6765]]}, "definitions": "The barrier for holes is the channel's valence edge less the insulator's, and that for electrons is the insulator's conduction edge less the channel's. By our own rule, the glass's valence edge passes over one filled level for every 20 anions, which in oxides usually puts it 0.2 to 0.7 eV under the highest, and with nitrogen can put it further. Its conduction edge passes over up to as many empty levels that are spread over fewer than ten atoms.", "run_times": ["r²SCAN and HSE06 on the channel's crystal in our DFT code (8 atoms): 44 s on 16 vCPUs (Intel Xeon).", "melt, quench and vibrations of the glass with PET-MAD, 6 runs (120 atoms): 2,611 to 5,065 s each on 4 vCPUs (AMD EPYC).", "r²SCAN relaxation of the glass in our DFT code, 6 runs (120 atoms): 136 to 478 s each on 16 vCPUs (AMD EPYC, Intel Xeon).", "levels of the glass in our DFT code, once with HSE06 and twice with dielectric-dependent PBE0, 6 runs (120 atoms): 366 to 683 s each on 16 vCPUs (AMD EPYC).", "melt and quench of the insulator on the channel with PET-MAD, 10 runs (250 atoms): 560 to 2,364 s each on 16 vCPUs (AMD EPYC, Intel Xeon).", "r²SCAN relaxation of the stack in our DFT code, 10 runs (250 atoms): 265 to 621 s each on 16 vCPUs (AMD EPYC, Intel Xeon)."]}